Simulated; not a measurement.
{"formula": "TaSe2", "space_group": "P-1", "property": "plasma frequency and Fermi velocity", "method": {"name": "r²SCAN+rVV10", "program": "The DFT code and BoltzTraP2 26.3.1", "known_error": "In our tests on 28 metals, its plasma frequencies missed the measured ones by 13% in the median and were mostly too high, most of all in the magnets Fe and FeSn, at 1.7 and 2.6 times the measured."}, "notes": ["BoltzTraP2 interpolated the bands from 912 irreducible k-points. The sums over the Fermi surface are at 300 K, without spin–orbit coupling. The plasma frequency is Drude's, unscreened. All electrons are taken to have one mean free path λ, which isn't calculated. Correlations that make electrons heavier are left out.", "These are the figures of the magnetic order that is given, and can change much with that order.", "The remaining notes are on the crystal's structure and ground state.", "A crystal with this formula and space group has been made, but this one began from another, predicted structure, and needn't have the same arrangement of atoms."], "caution": "The crystal's structure or ground state is in some doubt; see the notes after the results.", "structure": {"cell": {"a": 6.047, "b": 7.214, "c": 8.7, "alpha": 109.43, "beta": 109.73, "gamma": 90.72}, "sites": [["Ta", "1a", 0, 0, 0], ["Ta", "2i", 0.1831, 0.3688, 0.3691], ["Ta", "2i", 0.4103, 0.8188, 0.8184], ["Se", "2i", 0.0913, 0.7425, 0.5015], ["Se", "2i", 0.1269, 0.6441, 0.9135], ["Se", "2i", 0.2758, 0.1622, 0.8907], ["Se", "2i", 0.3208, 0.0337, 0.3038], ["Se", "2i", 0.4928, 0.5444, 0.3055]], "relaxed_in": "r²SCAN+rVV10", "starting_structure": "a calculated one from the Alexandria database"}, "values": {"plasma_frequency_eV": 2.41, "rms_fermi_velocity_1e5_m_per_s": 4.23, "resistivity_times_mean_free_path_1e-16_ohm_m2": 37.8, "lowest_plasma_frequency_eV": 1.25, "highest_plasma_frequency_eV": 3.72, "resistivity_times_mean_free_path_along_best_axis_1e-16_ohm_m2": 16.4, "resistivity_times_mean_free_path_along_worst_axis_1e-16_ohm_m2": 124, "spin_polarisation_of_current_percent": 13}, "measured": ["Measured on TaSe2 (P63/mmc): plasma energy 0.746 eV (along c, from the spectral weight below 2,000 cm⁻¹, by infrared reflectivity, on a single crystal)."], "ground_state": {"method": "r²SCAN+rVV10", "program": "dft", "energy_above_hull_meV_per_atom": 21, "magnetic_order": "ferromagnetic", "kind_of_order_is_decided_in_this_method": false}, "notes_on_the_results": {"notes": ["The plasma frequency is 3.72 eV along a, 1.41 along b and 1.25 normal to the ab plane, with a root mean square of 2.41.", "The resistivity times λ is 16.4 × 10⁻¹⁶ Ω m² along a, 95.9 at 4° from b and 124 at 4° from the normal to the ab plane, with a harmonic mean of 37.8.", "The mean plasma frequency is 1.81 eV for the majority spin and 1.58 eV for the minority spin, which add in squares. In these sums the two spins have 0.18 and 0.10 states per eV and atom, with root-mean-square velocities of 3.98 and 4.64 × 10⁵ m/s. With one relaxation time, the current's spin polarisation is 13%, in favour of the majority spin.", "The remaining notes are on the crystal's structure and ground state.", "The crystal lies 21 meV per atom above another structure of this formula, a measured one (COD 2310532) in space group P6_3/mmc.", "The magnetic order is undecided, since the lowest states are too close to rank with confidence. DFT often gives a metal weak moments that the real one lacks, so this one's may not be real."]}, "run_times": {"this_property": ["r²SCAN+rVV10 single point with band energies, 6 runs (15 atoms, 288 k-points, spin-polarised): from 54 s (bands at 122 k-points) to 3.6 min (bands at 320 k-points) on 16 vCPUs, summing to 12 min.", "BoltzTraP2, band interpolation and Boltzmann transport, 3 runs (15 atoms, 13 bands): from 3 s (122 irreducible k-points) to 6 s (912 irreducible k-points) on 4 vCPUs (AMD EPYC), summing to 13 s.", "Together these used 3.1 vCPU-hours."]}}